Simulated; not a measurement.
{"material": "amorphous MgSrO₂ on GaN", "family": "amorphous insulators on GaN and silicon carbide", "design": {"channel": "GaN", "host": "Sr", "guest": "Mg", "share": 0.5, "nitrogen": 0}, "what": "one periodic stack of amorphous MgSrO₂ and GaN(0001), with two interfaces", "formula": "Ga120Mg30Sr30H18N120O69", "method": "Quenched from the melt with the learned potential PET-MAD, and partly relaxed in r²SCAN with the channel's inner planes held. The barriers use this stack's line-up, HSE06 edges for the channel, and dielectric-dependent PBE0 edges for the vibrating glass. The channel is two mirrored halves, whose backs are capped with hydrogen and face each other across a gap.", "check_against_measurements": {"summary": "Barriers for holes were compared with 18 photoemission values from three groups, mostly of simple oxides on GaN. A change of insulator within one group's values was 0.63 eV off, against 1.03 eV for predicting no change, but among the metal oxides alone it was hardly better than predicting no change. Barriers for electrons failed the same check (1.6 eV off, no better than no change), and oxynitrides, the interface's own dipole and the other properties are unchecked.", "properties": {"barrier for holes": {"bar": "missed, with an error in a change of 0.63 eV, where 0.5 was allowed and predicting no change gives 1.03", "least_change_taken_as_resolved": "0.65 eV"}}, "failed": {"barrier for electrons": "an error in a change of 1.63 eV, against a bar of 0.50 and 1.60 for predicting no change"}}, "known_limit": "Against 12 measured cases on GaN and SiC, ten of this method's conduction edges were within about 0.8 eV, as often high as low. MgO's was about 3 eV too low, and that of an oxide of Al and Ti 1.5 eV too high. So a change in the barrier for electrons between insulators was no better than predicting none.", "caveats": ["By our own rule, a cell is partly crystallised if its cations' strongest Bragg peak is over half a perfect crystal's. Glassy ones have 0.15 to 0.4 of it, and some lie between.", "The hybrid's gaps of these glasses can miss those of real films by about 2 eV either way. Silica's is 9.9 eV against a measured 8.9 (Afanas'ev and Stesmans, 2000), and MgO's barriers on GaN are 2.3 eV for holes and 0.1 for electrons, against a measured 1.2 and 2.8 (Supardan and colleagues, 2019)."], "against_photoemission": "This very pair wasn't compared. In the check's MgO on GaN, the insulator's conduction edge over the channel's valence edge is 2.91 eV below one group's measured value, and the barrier for holes is 1.12 eV above one group's measured value. This design may miss by another amount.", "quench_ps": 13.8, "partly_crystallised": false, "strongest_bragg_peak_of_the_cations": 0.257, "barriers_ev": {"electrons": 0.648, "holes": 1.118}, "r2scan_gap_at_one_k_point_ev": 2.351, "largest_force_left_ev_angstrom": 0.097, "structure_from_learned_potential": {"lattice_angstrom": [[9.567, 5.524, 0.0], [-9.567, 5.524, 0.0], [0.0, 0.0, 49.894]], "sites_fractional": [["Ga", 0.9985, 0.5017, 0.5634], ["Ga", 0.167, 0.8346, 0.5624], ["Ga", 0.0031, 0.0049, 0.5632], ["Ga", 0.1658, 0.338, 0.5626], ["Ga", 0.3341, 0.6666, 0.5647], ["Ga", 0.3376, 0.1672, 0.5621], ["Ga", 0.4948, 0.4983, 0.5649], ["Ga", 0.671, 0.836, 0.5618], ["Ga", 0.5001, 0.003, 0.5656], ["Ga", 0.6657, 0.3397, 0.5618], ["Ga", 0.8371, 0.6701, 0.5493], ["Ga", 0.832, 0.169, 0.5624], ["N", 0.1671, 0.6666, 0.55], ["N", 0.3353, 0.999, 0.5497], ["N", 0.1694, 0.1705, 0.5499], ["N", 0.3339, 0.5026, 0.55], ["N", 0.5016, 0.8359, 0.5511], ["N", 0.4991, 0.3375, 0.5491], ["N", 0.6652, 0.6652, 0.5488], ["N", 0.8367, 0.0048, 0.5494], ["N", 0.665, 0.1689, 0.5502], ["N", 0.8363, 0.5019, 0.5478], ["N", 0.0033, 0.8405, 0.5483], ["N", 0.9977, 0.3353, 0.5496], ["Ga", 0.1672, 0.6662, 0.511], ["Ga", 0.3349, 0.0004, 0.5107], ["Ga", 0.1675, 0.168, 0.5108], ["Ga", 0.3331, 0.5005, 0.511], ["Ga", 0.4989, 0.8339, 0.5115], ["Ga", 0.4995, 0.3341, 0.5105], ["Ga", 0.6615, 0.6659, 0.5092], ["Ga", 0.8343, 0.0012, 0.5105], ["Ga", 0.6658, 0.1657, 0.5109], ["Ga", 0.8338, 0.4958, 0.5087], ["Ga", 0.0051, 0.8389, 0.5088], ["Ga", 0.9999, 0.3332, 0.5106], ["N", 0.0, 0.5, 0.4975], ["N", 0.1667, 0.8333, 0.4975], ["N", 0.0, 0.0, 0.4975], ["N", 0.1667, 0.3333, 0.4975], ["N", 0.3333, 0.6667, 0.4975], ["N", 0.3333, 0.1667, 0.4975], ["N", 0.5, 0.5, 0.4975], ["N", 0.6667, 0.8333, 0.4975], ["N", 0.5, 0.0, 0.4975], ["N", 0.6667, 0.3333, 0.4975], ["N", 0.8333, 0.6667, 0.4975], ["N", 0.8333, 0.1667, 0.4975], ["Ga", 0.0, 0.5, 0.4582], ["Ga", 0.1667, 0.8333, 0.4582], ["Ga", 0.0, 0.0, 0.4582], ["Ga", 0.1667, 0.3333, 0.4582], ["Ga", 0.3333, 0.6667, 0.4582], ["Ga", 0.3333, 0.1667, 0.4582], ["Ga", 0.5, 0.5, 0.4582], ["Ga", 0.6667, 0.8333, 0.4582], ["Ga", 0.5, 0.0, 0.4582], ["Ga", 0.6667, 0.3333, 0.4582], ["Ga", 0.8333, 0.6667, 0.4582], ["Ga", 0.8333, 0.1667, 0.4582], ["N", 0.1667, 0.6667, 0.4454], ["N", 0.3333, 1.0, 0.4454], ["N", 0.1667, 0.1667, 0.4454], ["N", 0.3333, 0.5, 0.4454], ["N", 0.5, 0.8333, 0.4454], ["N", 0.5, 0.3333, 0.4454], ["N", 0.6667, 0.6667, 0.4454], ["N", 0.8333, 1.0, 0.4454], ["N", 0.6667, 0.1667, 0.4454], ["N", 0.8333, 0.5, 0.4454], ["N", 0.0, 0.8333, 0.4454], ["N", 1.0, 0.3333, 0.4454], ["Ga", 0.1667, 0.6667, 0.4062], ["Ga", 0.3333, 1.0, 0.4062], ["Ga", 0.1667, 0.1667, 0.4062], ["Ga", 0.3333, 0.5, 0.4062], ["Ga", 0.5, 0.8333, 0.4062], ["Ga", 0.5, 0.3333, 0.4062], ["Ga", 0.6667, 0.6667, 0.4062], ["Ga", 0.8333, 1.0, 0.4062], ["Ga", 0.6667, 0.1667, 0.4062], ["Ga", 0.8333, 0.5, 0.4062], ["Ga", 0.0, 0.8333, 0.4062], ["Ga", 1.0, 0.3333, 0.4062], ["N", 0.0, 0.5, 0.3934], ["N", 0.1667, 0.8333, 0.3934], ["N", 0.0, 0.0, 0.3934], ["N", 0.1667, 0.3333, 0.3934], ["N", 0.3333, 0.6667, 0.3934], ["N", 0.3333, 0.1667, 0.3934], ["N", 0.5, 0.5, 0.3934], ["N", 0.6667, 0.8333, 0.3934], ["N", 0.5, 0.0, 0.3934], ["N", 0.6667, 0.3333, 0.3934], ["N", 0.8333, 0.6667, 0.3934], ["N", 0.8333, 0.1667, 0.3934], ["Ga", 0.0, 0.5, 0.3541], ["Ga", 0.1667, 0.8333, 0.3541], ["Ga", 0.0, 0.0, 0.3541], ["Ga", 0.1667, 0.3333, 0.3541], ["Ga", 0.3333, 0.6667, 0.3541], ["Ga", 0.3333, 0.1667, 0.3541], ["Ga", 0.5, 0.5, 0.3541], ["Ga", 0.6667, 0.8333, 0.3541], ["Ga", 0.5, 0.0, 0.3541], ["Ga", 0.6667, 0.3333, 0.3541], ["Ga", 0.8333, 0.6667, 0.3541], ["Ga", 0.8333, 0.1667, 0.3541], ["N", 0.1667, 0.6667, 0.3413], ["N", 0.3333, 1.0, 0.3413], ["N", 0.1667, 0.1667, 0.3413], ["N", 0.3333, 0.5, 0.3413], ["N", 0.5, 0.8333, 0.3413], ["N", 0.5, 0.3333, 0.3413], ["N", 0.6667, 0.6667, 0.3413], ["N", 0.8333, 1.0, 0.3413], ["N", 0.6667, 0.1667, 0.3413], ["N", 0.8333, 0.5, 0.3413], ["N", 0.0, 0.8333, 0.3413], ["N", 1.0, 0.3333, 0.3413], ["H", 0.3333, 1.0, 0.3209], ["H", 0.1667, 0.1667, 0.3209], ["H", 0.3333, 0.5, 0.3209], ["H", 0.5, 0.8333, 0.3209], ["H", 0.6667, 0.6667, 0.3209], ["H", 0.6667, 0.1667, 0.3209], ["H", 0.8333, 0.5, 0.3209], ["H", 0.0, 0.8333, 0.3209], ["H", 1.0, 0.3333, 0.3209], ["Ga", 0.004, 0.5003, 1.0], ["Ga", 0.1638, 0.8313, 0.9976], ["Ga", 0.9999, 0.0011, 0.9987], ["Ga", 0.1689, 0.3315, 0.0001], ["Ga", 0.3348, 0.6626, 0.0008], ["Ga", 0.3299, 0.1595, 0.0006], ["Ga", 0.5062, 0.4955, 0.0], ["Ga", 0.669, 0.832, 0.0022], ["Ga", 0.4955, 0.9914, 0.0005], ["Ga", 0.6689, 0.3256, 0.0004], ["Ga", 0.8357, 0.6659, 0.9981], ["Ga", 0.8345, 0.1619, 0.0005], ["N", 0.1688, 0.6678, 0.0125], ["N", 0.3298, 0.9932, 0.0128], ["N", 0.1658, 0.1643, 0.013], ["N", 0.3378, 0.4962, 0.0126], ["N", 0.4998, 0.8284, 0.0139], ["N", 0.5012, 0.327, 0.0127], ["N", 0.6694, 0.6632, 0.0129], ["N", 0.8361, 0.9987, 0.0137], ["N", 0.6659, 0.1587, 0.0131], ["N", 0.8343, 0.4978, 0.0119], ["N", 0.9999, 0.8334, 0.0117], ["N", 0.001, 0.3317, 0.0127], ["Ga", 0.1671, 0.6677, 0.0517], ["Ga", 0.3324, 0.9986, 0.0518], ["Ga", 0.1662, 0.1661, 0.052], ["Ga", 0.3341, 0.4995, 0.0519], ["Ga", 0.5, 0.8328, 0.0525], ["Ga", 0.5001, 0.3324, 0.0519], ["Ga", 0.6674, 0.6659, 0.052], ["Ga", 0.8345, 0.0002, 0.0524], ["Ga", 0.6666, 0.1655, 0.0521], ["Ga", 0.8335, 0.5002, 0.0515], ["Ga", 0.0002, 0.8335, 0.0512], ["Ga", 0.0002, 0.3332, 0.0519], ["N", 0.0, 0.5, 0.0649], ["N", 0.1667, 0.8333, 0.0649], ["N", 0.0, 0.0, 0.0649], ["N", 0.1667, 0.3333, 0.0649], ["N", 0.3333, 0.6667, 0.0649], ["N", 0.3333, 0.1667, 0.0649], ["N", 0.5, 0.5, 0.0649], ["N", 0.6667, 0.8333, 0.0649], ["N", 0.5, 0.0, 0.0649], ["N", 0.6667, 0.3333, 0.0649], ["N", 0.8333, 0.6667, 0.0649], ["N", 0.8333, 0.1667, 0.0649], ["Ga", 0.0, 0.5, 0.1041], ["Ga", 0.1667, 0.8333, 0.1041], ["Ga", 0.0, 0.0, 0.1041], ["Ga", 0.1667, 0.3333, 0.1041], ["Ga", 0.3333, 0.6667, 0.1041], ["Ga", 0.3333, 0.1667, 0.1041], ["Ga", 0.5, 0.5, 0.1041], ["Ga", 0.6667, 0.8333, 0.1041], ["Ga", 0.5, 0.0, 0.1041], ["Ga", 0.6667, 0.3333, 0.1041], ["Ga", 0.8333, 0.6667, 0.1041], ["Ga", 0.8333, 0.1667, 0.1041], ["N", 0.1667, 0.6667, 0.1169], ["N", 0.3333, 1.0, 0.1169], ["N", 0.1667, 0.1667, 0.1169], ["N", 0.3333, 0.5, 0.1169], ["N", 0.5, 0.8333, 0.1169], ["N", 0.5, 0.3333, 0.1169], ["N", 0.6667, 0.6667, 0.1169], ["N", 0.8333, 1.0, 0.1169], ["N", 0.6667, 0.1667, 0.1169], ["N", 0.8333, 0.5, 0.1169], ["N", 0.0, 0.8333, 0.1169], ["N", 1.0, 0.3333, 0.1169], ["Ga", 0.1667, 0.6667, 0.1562], ["Ga", 0.3333, 1.0, 0.1562], ["Ga", 0.1667, 0.1667, 0.1562], ["Ga", 0.3333, 0.5, 0.1562], ["Ga", 0.5, 0.8333, 0.1562], ["Ga", 0.5, 0.3333, 0.1562], ["Ga", 0.6667, 0.6667, 0.1562], ["Ga", 0.8333, 1.0, 0.1562], ["Ga", 0.6667, 0.1667, 0.1562], ["Ga", 0.8333, 0.5, 0.1562], ["Ga", 0.0, 0.8333, 0.1562], ["Ga", 1.0, 0.3333, 0.1562], ["N", 0.0, 0.5, 0.169], ["N", 0.1667, 0.8333, 0.169], ["N", 0.0, 0.0, 0.169], ["N", 0.1667, 0.3333, 0.169], ["N", 0.3333, 0.6667, 0.169], ["N", 0.3333, 0.1667, 0.169], ["N", 0.5, 0.5, 0.169], ["N", 0.6667, 0.8333, 0.169], ["N", 0.5, 0.0, 0.169], ["N", 0.6667, 0.3333, 0.169], ["N", 0.8333, 0.6667, 0.169], ["N", 0.8333, 0.1667, 0.169], ["Ga", 0.0, 0.5, 0.2082], ["Ga", 0.1667, 0.8333, 0.2082], ["Ga", 0.0, 0.0, 0.2082], ["Ga", 0.1667, 0.3333, 0.2082], ["Ga", 0.3333, 0.6667, 0.2082], ["Ga", 0.3333, 0.1667, 0.2082], ["Ga", 0.5, 0.5, 0.2082], ["Ga", 0.6667, 0.8333, 0.2082], ["Ga", 0.5, 0.0, 0.2082], ["Ga", 0.6667, 0.3333, 0.2082], ["Ga", 0.8333, 0.6667, 0.2082], ["Ga", 0.8333, 0.1667, 0.2082], ["N", 0.1667, 0.6667, 0.221], ["N", 0.3333, 1.0, 0.221], ["N", 0.1667, 0.1667, 0.221], ["N", 0.3333, 0.5, 0.221], ["N", 0.5, 0.8333, 0.221], ["N", 0.5, 0.3333, 0.221], ["N", 0.6667, 0.6667, 0.221], ["N", 0.8333, 1.0, 0.221], ["N", 0.6667, 0.1667, 0.221], ["N", 0.8333, 0.5, 0.221], ["N", 0.0, 0.8333, 0.221], ["N", 1.0, 0.3333, 0.221], ["H", 0.3333, 1.0, 0.2415], ["H", 0.1667, 0.1667, 0.2415], ["H", 0.3333, 0.5, 0.2415], ["H", 0.5, 0.8333, 0.2415], ["H", 0.6667, 0.6667, 0.2415], ["H", 0.6667, 0.1667, 0.2415], ["H", 0.8333, 0.5, 0.2415], ["H", 0.0, 0.8333, 0.2415], ["H", 1.0, 0.3333, 0.2415], ["O", 0.5883, 0.6365, 0.8637], ["Sr", 0.5835, 0.1142, 0.6833], ["Mg", 0.8215, 0.8155, 0.6663], ["Sr", 0.6675, 0.7853, 0.7523], ["Mg", 0.0454, 0.6454, 0.7328], ["Mg", 0.3293, 0.2064, 0.897], ["O", 0.5481, 0.8867, 0.7291], ["O", 0.6269, 0.9774, 0.8482], ["O", 0.9774, 0.5021, 0.8415], ["Mg", 0.9884, 0.8526, 0.9424], ["Sr", 0.5159, 0.8019, 0.8865], ["O", 0.7247, 0.768, 0.7035], ["O", 0.8366, 0.674, 0.9609], ["O", 0.1405, 0.8168, 0.5982], ["O", 0.2513, 0.7316, 0.9097], ["O", 0.398, 0.6031, 0.6865], ["O", 0.4151, 0.6324, 0.7688], ["Sr", 0.7596, 0.6524, 0.6075], ["O", 0.5228, 0.4879, 0.9623], ["Mg", 0.3892, 0.9163, 0.7243], ["Mg", 0.8164, 0.9843, 0.942], ["Sr", 0.1172, 0.5714, 0.7983], ["Mg", 0.1658, 0.9049, 0.7024], ["Mg", 0.8458, 0.0071, 0.6138], ["O", 0.4901, 0.9722, 0.9638], ["O", 0.8376, 0.1591, 0.9629], ["O", 0.9917, 0.4968, 0.6004], ["Sr", 0.8066, 0.5806, 0.8276], ["Sr", 0.8425, 0.0529, 0.8138], ["O", 0.5824, 0.4994, 0.7435], ["Sr", 0.9109, 0.5179, 0.6588], ["O", 0.6216, 0.9137, 0.7874], ["O", 0.3159, 0.8005, 0.8037], ["O", 0.8006, 0.9618, 0.6509], ["Mg", 0.3592, 0.4973, 0.9466], ["O", 0.0473, 0.0296, 0.8003], ["Mg", 0.5091, 0.8148, 0.9475], ["O", 0.9567, 0.349, 0.9126], ["O", 0.7045, 0.835, 0.5974], ["Sr", 0.7658, 0.4504, 0.7563], ["Mg", 0.2927, 0.7154, 0.6789], ["O", 0.0128, 0.0157, 0.6002], ["Sr", 0.0511, 0.1401, 0.6709], ["Sr", 0.5073, 0.3423, 0.6289], ["Mg", 0.1848, 0.1837, 0.6102], ["O", 0.2609, 0.4884, 0.8415], ["O", 0.8264, 0.1671, 0.6005], ["Mg", 0.9001, 0.7659, 0.7117], ["O", 0.9831, 0.199, 0.8586], ["O", 0.5106, 0.5194, 0.6012], ["O", 0.1715, 0.3343, 0.9628], ["O", 0.5027, 0.2381, 0.9139], ["O", 0.4758, 0.8767, 0.6705], ["O", 0.6713, 0.278, 0.65], ["O", 0.3219, 0.1525, 0.9639], ["Sr", 0.266, 0.4825, 0.7297], ["Mg", 0.7963, 0.7351, 0.8833], ["O", 0.6753, 0.8388, 0.9656], ["Mg", 0.4297, 0.8213, 0.7709], ["O", 0.3048, 0.3435, 0.9185], ["O", 0.2636, 0.2449, 0.6459], ["O", 0.3257, 0.2702, 0.8609], ["Mg", 0.6767, 0.2042, 0.6142], ["Mg", 0.9883, 0.3329, 0.6156], ["O", 0.8554, 0.1247, 0.7497], ["O", 0.0207, 0.4663, 0.7485], ["O", 0.9415, 0.7909, 0.856], ["Mg", 0.6566, 0.084, 0.7531], ["Sr", 0.4397, 0.207, 0.7415], ["O", 0.3572, 0.0511, 0.7033], ["Sr", 0.1701, 0.398, 0.8891], ["Mg", 0.4311, 0.4625, 0.8458], ["O", 0.105, 0.2592, 0.7119], ["Mg", 0.1783, 0.1718, 0.9445], ["O", 0.3378, 0.6552, 0.9636], ["Mg", 0.4589, 0.4778, 0.7735], ["Mg", 0.4943, 0.3007, 0.9508], ["Sr", 0.552, 0.4795, 0.9001], ["Mg", 0.1561, 0.6637, 0.6123], ["Sr", 0.4824, 0.7149, 0.8198], ["O", 0.0219, 0.5034, 0.9631], ["Sr", 0.5278, 0.0507, 0.8113], ["Sr", 0.0624, 0.1082, 0.7484], ["O", 0.9398, 0.6369, 0.7862], ["O", 0.0543, 0.8545, 0.7375], ["Sr", 0.0427, 0.6569, 0.8782], ["O", 0.4218, 0.9957, 0.7609], ["O", 0.6813, 0.3664, 0.5974], ["O", 0.5153, 0.4902, 0.8105], ["O", 0.1693, 0.6953, 0.6502], ["Mg", 0.6779, 0.689, 0.9461], ["O", 0.2952, 0.2967, 0.7636], ["O", 0.3376, 0.1611, 0.5985], ["Sr", 0.3316, 0.9785, 0.9303], ["O", 0.7434, 0.6203, 0.6532], ["Sr", 0.0644, 0.0322, 0.8658], ["O", 0.1635, 0.0403, 0.9109], ["O", 0.6695, 0.2316, 0.7254], ["O", 0.6592, 0.2971, 0.9635], ["O", 0.0193, 0.3534, 0.6544], ["Sr", 0.2788, 0.4735, 0.6404], ["Mg", 0.5606, 0.7983, 0.6949], ["O", 0.2188, 0.7474, 0.7126], ["O", 0.0267, 0.3072, 0.8015], ["Sr", 0.2196, 0.2652, 0.8099], ["Sr", 0.2832, 0.9701, 0.6299], ["O", 0.8758, 0.576, 0.71], ["O", 0.6534, 0.997, 0.9194], ["O", 0.0111, 0.8921, 0.6819], ["O", 0.8308, 0.8404, 0.9175], ["O", 0.7999, 0.5686, 0.8953], ["Sr", 0.7762, 0.1696, 0.8827], ["Mg", 0.6581, 0.1273, 0.9487], ["Sr", 0.9144, 0.2988, 0.7109], ["Sr", 0.5309, 0.8326, 0.6259], ["Mg", 0.0016, 0.3288, 0.9496], ["Mg", 0.1836, 0.6684, 0.947], ["O", 0.717, 0.2348, 0.7837], ["O", 0.9995, 0.0154, 0.9612], ["Sr", 0.8326, 0.4763, 0.9356], ["Sr", 0.6073, 0.5212, 0.6953], ["Mg", 0.0428, 0.3698, 0.838], ["O", 0.511, 0.6578, 0.9234], ["Mg", 0.91, 0.2896, 0.7722], ["O", 0.325, 0.6648, 0.6015], ["O", 0.5113, 0.0189, 0.6031], ["O", 0.1506, 0.332, 0.5995], ["Sr", 0.1249, 0.8735, 0.7857], ["O", 0.1444, 0.8172, 0.9599]]}, "structure_after_r2scan": {"lattice_angstrom": [[9.567, 5.524, 0.0], [-9.567, 5.524, 0.0], [0.0, 0.0, 49.894]], "sites_fractional": [["Ga", 0.9977, 0.501, 0.5633], ["Ga", 0.1656, 0.8353, 0.5628], ["Ga", 0.0018, 0.0065, 0.5635], ["Ga", 0.1664, 0.3387, 0.5625], ["Ga", 0.3343, 0.6672, 0.5648], ["Ga", 0.3369, 0.168, 0.5627], ["Ga", 0.4954, 0.4999, 0.5646], ["Ga", 0.6687, 0.8369, 0.5615], ["Ga", 0.4983, 0.0022, 0.5655], ["Ga", 0.665, 0.3403, 0.5624], ["Ga", 0.8364, 0.6701, 0.55], ["Ga", 0.8296, 0.168, 0.5622], ["N", 0.166, 0.6669, 0.5503], ["N", 0.3337, 0.9997, 0.5499], ["N", 0.1689, 0.1708, 0.5499], ["N", 0.3337, 0.5034, 0.5499], ["N", 0.4998, 0.8362, 0.5508], ["N", 0.4987, 0.3373, 0.5493], ["N", 0.6652, 0.6667, 0.5487], ["N", 0.8357, 0.0049, 0.5492], ["N", 0.6634, 0.1692, 0.5503], ["N", 0.8355, 0.5017, 0.5481], ["N", 0.0023, 0.8411, 0.5488], ["N", 0.997, 0.335, 0.5497], ["Ga", 0.1672, 0.6664, 0.5112], ["Ga", 0.3347, 0.0006, 0.511], ["Ga", 0.1677, 0.1681, 0.511], ["Ga", 0.3332, 0.5007, 0.511], ["Ga", 0.4987, 0.834, 0.5114], ["Ga", 0.4993, 0.3339, 0.5107], ["Ga", 0.6617, 0.6661, 0.5093], ["Ga", 0.8342, 0.0013, 0.5105], ["Ga", 0.6653, 0.1657, 0.5111], ["Ga", 0.8338, 0.4959, 0.509], ["Ga", 0.005, 0.839, 0.5092], ["Ga", 0.9998, 0.3332, 0.5107], ["N", 0.0, 0.5, 0.4975], ["N", 0.1667, 0.8333, 0.4975], ["N", 0.0, 0.0, 0.4975], ["N", 0.1667, 0.3333, 0.4975], ["N", 0.3333, 0.6667, 0.4975], ["N", 0.3333, 0.1667, 0.4975], ["N", 0.5, 0.5, 0.4975], ["N", 0.6667, 0.8333, 0.4975], ["N", 0.5, 0.0, 0.4975], ["N", 0.6667, 0.3333, 0.4975], ["N", 0.8333, 0.6667, 0.4975], ["N", 0.8333, 0.1667, 0.4975], ["Ga", 0.0, 0.5, 0.4582], ["Ga", 0.1667, 0.8333, 0.4582], ["Ga", 0.0, 0.0, 0.4582], ["Ga", 0.1667, 0.3333, 0.4582], ["Ga", 0.3333, 0.6667, 0.4582], ["Ga", 0.3333, 0.1667, 0.4582], ["Ga", 0.5, 0.5, 0.4582], ["Ga", 0.6667, 0.8333, 0.4582], ["Ga", 0.5, 0.0, 0.4582], ["Ga", 0.6667, 0.3333, 0.4582], ["Ga", 0.8333, 0.6667, 0.4582], ["Ga", 0.8333, 0.1667, 0.4582], ["N", 0.1667, 0.6667, 0.4454], ["N", 0.3333, 1.0, 0.4454], ["N", 0.1667, 0.1667, 0.4454], ["N", 0.3333, 0.5, 0.4454], ["N", 0.5, 0.8333, 0.4454], ["N", 0.5, 0.3333, 0.4454], ["N", 0.6667, 0.6667, 0.4454], ["N", 0.8333, 1.0, 0.4454], ["N", 0.6667, 0.1667, 0.4454], ["N", 0.8333, 0.5, 0.4454], ["N", 0.0, 0.8333, 0.4454], ["N", 1.0, 0.3333, 0.4454], ["Ga", 0.1667, 0.6667, 0.4062], ["Ga", 0.3333, 1.0, 0.4062], ["Ga", 0.1667, 0.1667, 0.4062], ["Ga", 0.3333, 0.5, 0.4062], ["Ga", 0.5, 0.8333, 0.4062], ["Ga", 0.5, 0.3333, 0.4062], ["Ga", 0.6667, 0.6667, 0.4062], ["Ga", 0.8333, 1.0, 0.4062], ["Ga", 0.6667, 0.1667, 0.4062], ["Ga", 0.8333, 0.5, 0.4062], ["Ga", 0.0, 0.8333, 0.4062], ["Ga", 1.0, 0.3333, 0.4062], ["N", 0.0, 0.5, 0.3934], ["N", 0.1667, 0.8333, 0.3934], ["N", 0.0, 0.0, 0.3934], ["N", 0.1667, 0.3333, 0.3934], ["N", 0.3333, 0.6667, 0.3934], ["N", 0.3333, 0.1667, 0.3934], ["N", 0.5, 0.5, 0.3934], ["N", 0.6667, 0.8333, 0.3934], ["N", 0.5, 0.0, 0.3934], ["N", 0.6667, 0.3333, 0.3934], ["N", 0.8333, 0.6667, 0.3934], ["N", 0.8333, 0.1667, 0.3934], ["Ga", 0.0, 0.5, 0.3541], ["Ga", 0.1667, 0.8333, 0.3541], ["Ga", 0.0, 0.0, 0.3541], ["Ga", 0.1667, 0.3333, 0.3541], ["Ga", 0.3333, 0.6667, 0.3541], ["Ga", 0.3333, 0.1667, 0.3541], ["Ga", 0.5, 0.5, 0.3541], ["Ga", 0.6667, 0.8333, 0.3541], ["Ga", 0.5, 0.0, 0.3541], ["Ga", 0.6667, 0.3333, 0.3541], ["Ga", 0.8333, 0.6667, 0.3541], ["Ga", 0.8333, 0.1667, 0.3541], ["N", 0.1667, 0.6667, 0.3413], ["N", 0.3333, 1.0, 0.3413], ["N", 0.1667, 0.1667, 0.3413], ["N", 0.3333, 0.5, 0.3413], ["N", 0.5, 0.8333, 0.3413], ["N", 0.5, 0.3333, 0.3413], ["N", 0.6667, 0.6667, 0.3413], ["N", 0.8333, 1.0, 0.3413], ["N", 0.6667, 0.1667, 0.3413], ["N", 0.8333, 0.5, 0.3413], ["N", 0.0, 0.8333, 0.3413], ["N", 1.0, 0.3333, 0.3413], ["H", 0.3333, 1.0, 0.3209], ["H", 0.1667, 0.1667, 0.3209], ["H", 0.3333, 0.5, 0.3209], ["H", 0.5, 0.8333, 0.3209], ["H", 0.6667, 0.6667, 0.3209], ["H", 0.6667, 0.1667, 0.3209], ["H", 0.8333, 0.5, 0.3209], ["H", 0.0, 0.8333, 0.3209], ["H", 1.0, 0.3333, 0.3209], ["Ga", 0.0037, 0.5019, 0.0004], ["Ga", 0.1628, 0.8325, 0.9977], ["Ga", 0.9994, 0.0027, 0.9989], ["Ga", 0.1677, 0.3327, 0.0003], ["Ga", 0.3339, 0.6634, 0.0009], ["Ga", 0.3292, 0.1608, 0.0008], ["Ga", 0.5047, 0.4961, 0.0002], ["Ga", 0.6685, 0.8334, 0.002], ["Ga", 0.4946, 0.9922, 0.0008], ["Ga", 0.6672, 0.3264, 0.0006], ["Ga", 0.8352, 0.669, 0.9981], ["Ga", 0.8344, 0.1639, 0.0005], ["N", 0.1687, 0.6695, 0.0126], ["N", 0.3293, 0.9945, 0.0128], ["N", 0.1651, 0.1656, 0.0131], ["N", 0.337, 0.4974, 0.0127], ["N", 0.4995, 0.8292, 0.0138], ["N", 0.5005, 0.3282, 0.0129], ["N", 0.6684, 0.6644, 0.0128], ["N", 0.8352, 0.0001, 0.0135], ["N", 0.6656, 0.16, 0.0131], ["N", 0.8334, 0.4998, 0.0116], ["N", 0.9997, 0.835, 0.0118], ["N", 0.0002, 0.3329, 0.0129], ["Ga", 0.1671, 0.668, 0.0518], ["Ga", 0.3322, 0.9986, 0.0518], ["Ga", 0.166, 0.1663, 0.052], ["Ga", 0.334, 0.4996, 0.0519], ["Ga", 0.4998, 0.8329, 0.0524], ["Ga", 0.4999, 0.3326, 0.052], ["Ga", 0.6673, 0.6661, 0.0519], ["Ga", 0.8343, 0.0005, 0.0523], ["Ga", 0.6666, 0.1656, 0.0521], ["Ga", 0.8334, 0.5006, 0.0514], ["Ga", 0.0002, 0.8338, 0.0512], ["Ga", 0.0001, 0.3333, 0.052], ["N", 0.0, 0.5, 0.0649], ["N", 0.1667, 0.8333, 0.0649], ["N", 0.0, 0.0, 0.0649], ["N", 0.1667, 0.3333, 0.0649], ["N", 0.3333, 0.6667, 0.0649], ["N", 0.3333, 0.1667, 0.0649], ["N", 0.5, 0.5, 0.0649], ["N", 0.6667, 0.8333, 0.0649], ["N", 0.5, 0.0, 0.0649], ["N", 0.6667, 0.3333, 0.0649], ["N", 0.8333, 0.6667, 0.0649], ["N", 0.8333, 0.1667, 0.0649], ["Ga", 0.0, 0.5, 0.1041], ["Ga", 0.1667, 0.8333, 0.1041], ["Ga", 0.0, 0.0, 0.1041], ["Ga", 0.1667, 0.3333, 0.1041], ["Ga", 0.3333, 0.6667, 0.1041], ["Ga", 0.3333, 0.1667, 0.1041], ["Ga", 0.5, 0.5, 0.1041], ["Ga", 0.6667, 0.8333, 0.1041], ["Ga", 0.5, 0.0, 0.1041], ["Ga", 0.6667, 0.3333, 0.1041], ["Ga", 0.8333, 0.6667, 0.1041], ["Ga", 0.8333, 0.1667, 0.1041], ["N", 0.1667, 0.6667, 0.1169], ["N", 0.3333, 1.0, 0.1169], ["N", 0.1667, 0.1667, 0.1169], ["N", 0.3333, 0.5, 0.1169], ["N", 0.5, 0.8333, 0.1169], ["N", 0.5, 0.3333, 0.1169], ["N", 0.6667, 0.6667, 0.1169], ["N", 0.8333, 1.0, 0.1169], ["N", 0.6667, 0.1667, 0.1169], ["N", 0.8333, 0.5, 0.1169], ["N", 0.0, 0.8333, 0.1169], ["N", 1.0, 0.3333, 0.1169], ["Ga", 0.1667, 0.6667, 0.1562], ["Ga", 0.3333, 1.0, 0.1562], ["Ga", 0.1667, 0.1667, 0.1562], ["Ga", 0.3333, 0.5, 0.1562], ["Ga", 0.5, 0.8333, 0.1562], ["Ga", 0.5, 0.3333, 0.1562], ["Ga", 0.6667, 0.6667, 0.1562], ["Ga", 0.8333, 1.0, 0.1562], ["Ga", 0.6667, 0.1667, 0.1562], ["Ga", 0.8333, 0.5, 0.1562], ["Ga", 0.0, 0.8333, 0.1562], ["Ga", 1.0, 0.3333, 0.1562], ["N", 0.0, 0.5, 0.169], ["N", 0.1667, 0.8333, 0.169], ["N", 0.0, 0.0, 0.169], ["N", 0.1667, 0.3333, 0.169], ["N", 0.3333, 0.6667, 0.169], ["N", 0.3333, 0.1667, 0.169], ["N", 0.5, 0.5, 0.169], ["N", 0.6667, 0.8333, 0.169], ["N", 0.5, 0.0, 0.169], ["N", 0.6667, 0.3333, 0.169], ["N", 0.8333, 0.6667, 0.169], ["N", 0.8333, 0.1667, 0.169], ["Ga", 0.0, 0.5, 0.2082], ["Ga", 0.1667, 0.8333, 0.2082], ["Ga", 0.0, 0.0, 0.2082], ["Ga", 0.1667, 0.3333, 0.2082], ["Ga", 0.3333, 0.6667, 0.2082], ["Ga", 0.3333, 0.1667, 0.2082], ["Ga", 0.5, 0.5, 0.2082], ["Ga", 0.6667, 0.8333, 0.2082], ["Ga", 0.5, 0.0, 0.2082], ["Ga", 0.6667, 0.3333, 0.2082], ["Ga", 0.8333, 0.6667, 0.2082], ["Ga", 0.8333, 0.1667, 0.2082], ["N", 0.1667, 0.6667, 0.221], ["N", 0.3333, 1.0, 0.221], ["N", 0.1667, 0.1667, 0.221], ["N", 0.3333, 0.5, 0.221], ["N", 0.5, 0.8333, 0.221], ["N", 0.5, 0.3333, 0.221], ["N", 0.6667, 0.6667, 0.221], ["N", 0.8333, 1.0, 0.221], ["N", 0.6667, 0.1667, 0.221], ["N", 0.8333, 0.5, 0.221], ["N", 0.0, 0.8333, 0.221], ["N", 1.0, 0.3333, 0.221], ["H", 0.3333, 1.0, 0.2415], ["H", 0.1667, 0.1667, 0.2415], ["H", 0.3333, 0.5, 0.2415], ["H", 0.5, 0.8333, 0.2415], ["H", 0.6667, 0.6667, 0.2415], ["H", 0.6667, 0.1667, 0.2415], ["H", 0.8333, 0.5, 0.2415], ["H", 0.0, 0.8333, 0.2415], ["H", 1.0, 0.3333, 0.2415], ["O", 0.5851, 0.6531, 0.8649], ["Sr", 0.58, 0.1227, 0.6848], ["Mg", 0.8115, 0.8118, 0.6676], ["Sr", 0.6474, 0.7812, 0.7534], ["Mg", 0.0303, 0.649, 0.7391], ["Mg", 0.3212, 0.206, 0.8959], ["O", 0.5225, 0.8754, 0.7306], ["O", 0.6255, 0.9923, 0.8493], ["O", 0.9803, 0.5219, 0.8401], ["Mg", 0.9899, 0.8606, 0.942], ["Sr", 0.513, 0.8106, 0.887], ["O", 0.7122, 0.7735, 0.7046], ["O", 0.8362, 0.683, 0.9608], ["O", 0.1414, 0.8198, 0.5988], ["O", 0.2502, 0.7335, 0.9098], ["O", 0.3734, 0.6118, 0.687], ["O", 0.3921, 0.6352, 0.7725], ["Sr", 0.7588, 0.6651, 0.6082], ["O", 0.519, 0.4875, 0.9624], ["Mg", 0.378, 0.9238, 0.7243], ["Mg", 0.8139, 0.9881, 0.9421], ["Sr", 0.1422, 0.5847, 0.7961], ["Mg", 0.1572, 0.9216, 0.7041], ["Mg", 0.8393, 0.0062, 0.6145], ["O", 0.489, 0.9728, 0.964], ["O", 0.8374, 0.164, 0.9628], ["O", 0.9908, 0.4954, 0.6006], ["Sr", 0.8345, 0.6267, 0.822], ["Sr", 0.8305, 0.0614, 0.8141], ["O", 0.545, 0.4952, 0.7441], ["Sr", 0.899, 0.4999, 0.6506], ["O", 0.6148, 0.927, 0.7875], ["O", 0.3183, 0.8234, 0.8044], ["O", 0.7808, 0.9492, 0.6506], ["Mg", 0.3554, 0.4977, 0.9464], ["O", 0.0177, 0.0156, 0.8028], ["Mg", 0.5073, 0.8156, 0.9475], ["O", 0.9593, 0.365, 0.9123], ["O", 0.6974, 0.8387, 0.5972], ["Sr", 0.7404, 0.4566, 0.759], ["Mg", 0.2745, 0.7243, 0.6807], ["O", 0.0083, 0.019, 0.6004], ["Sr", 0.0485, 0.1433, 0.6732], ["Sr", 0.5042, 0.3511, 0.6297], ["Mg", 0.1822, 0.1864, 0.6113], ["O", 0.2641, 0.4974, 0.8394], ["O", 0.821, 0.1652, 0.6001], ["Mg", 0.8997, 0.8016, 0.7161], ["O", 0.9857, 0.2177, 0.8598], ["O", 0.516, 0.5236, 0.6005], ["O", 0.17, 0.3376, 0.9632], ["O", 0.4934, 0.2343, 0.9137], ["O", 0.4605, 0.8851, 0.6717], ["O", 0.6634, 0.2742, 0.6497], ["O", 0.3207, 0.1558, 0.9642], ["Sr", 0.2719, 0.5014, 0.7295], ["Mg", 0.7765, 0.7285, 0.8834], ["O", 0.674, 0.8382, 0.9653], ["Mg", 0.4255, 0.8361, 0.7708], ["O", 0.293, 0.3419, 0.918], ["O", 0.2569, 0.2488, 0.647], ["O", 0.3581, 0.3048, 0.8616], ["Mg", 0.6691, 0.1998, 0.6141], ["Mg", 0.987, 0.3268, 0.6142], ["O", 0.8416, 0.1426, 0.7494], ["O", 0.0224, 0.4697, 0.749], ["O", 0.9324, 0.7919, 0.8585], ["Mg", 0.646, 0.1044, 0.7544], ["Sr", 0.4137, 0.2146, 0.7406], ["O", 0.3521, 0.0591, 0.7025], ["Sr", 0.1773, 0.4195, 0.8878], ["Mg", 0.4484, 0.487, 0.8427], ["O", 0.1108, 0.273, 0.7141], ["Mg", 0.1769, 0.1757, 0.9449], ["O", 0.3367, 0.6569, 0.9637], ["Mg", 0.4427, 0.4798, 0.7777], ["Mg", 0.492, 0.3013, 0.9503], ["Sr", 0.5367, 0.4722, 0.8979], ["Mg", 0.1575, 0.6654, 0.6116], ["Sr", 0.4867, 0.7402, 0.8206], ["O", 0.0222, 0.5065, 0.9636], ["Sr", 0.5219, 0.0654, 0.8121], ["Sr", 0.0537, 0.1326, 0.7542], ["O", 0.9724, 0.6619, 0.7797], ["O", 0.0621, 0.9214, 0.7386], ["Sr", 0.029, 0.6575, 0.8792], ["O", 0.42, 0.0132, 0.7606], ["O", 0.6813, 0.3673, 0.598], ["O", 0.5625, 0.546, 0.8095], ["O", 0.1574, 0.6737, 0.6499], ["Mg", 0.6694, 0.6819, 0.9464], ["O", 0.2946, 0.2821, 0.7745], ["O", 0.3359, 0.1649, 0.5993], ["Sr", 0.3316, 0.9816, 0.9303], ["O", 0.7397, 0.6169, 0.6538], ["Sr", 0.0054, 0.0143, 0.8768], ["O", 0.1611, 0.0408, 0.9124], ["O", 0.6593, 0.2566, 0.7263], ["O", 0.6556, 0.2977, 0.9636], ["O", 0.0039, 0.3395, 0.6534], ["Sr", 0.2616, 0.477, 0.6439], ["Mg", 0.5441, 0.7978, 0.6953], ["O", 0.1972, 0.7597, 0.7151], ["O", 0.0188, 0.3061, 0.8017], ["Sr", 0.1924, 0.2421, 0.8179], ["Sr", 0.2884, 0.9759, 0.6304], ["O", 0.8585, 0.6082, 0.72], ["O", 0.6531, 0.004, 0.9196], ["O", 0.0011, 0.8977, 0.6826], ["O", 0.8434, 0.8673, 0.9143], ["O", 0.7854, 0.5734, 0.8991], ["Sr", 0.7704, 0.1839, 0.8829], ["Mg", 0.656, 0.129, 0.9491], ["Sr", 0.9144, 0.3083, 0.7125], ["Sr", 0.5272, 0.8338, 0.6276], ["Mg", 0.0018, 0.3338, 0.949], ["Mg", 0.1825, 0.6709, 0.9471], ["O", 0.7115, 0.2501, 0.7858], ["O", 0.9977, 0.0186, 0.9615], ["Sr", 0.8312, 0.4821, 0.9372], ["Sr", 0.6349, 0.5239, 0.6987], ["Mg", 0.0368, 0.3831, 0.8371], ["O", 0.5093, 0.6591, 0.9233], ["Mg", 0.9023, 0.3047, 0.7733], ["O", 0.3266, 0.6685, 0.6015], ["O", 0.5058, 0.0164, 0.6029], ["O", 0.1528, 0.3354, 0.5993], ["Sr", 0.1429, 0.906, 0.7837], ["O", 0.1428, 0.8197, 0.9601]]}, "definitions": "The barrier for holes is the channel's valence edge less the insulator's, and that for electrons is the insulator's conduction edge less the channel's. By our own rule, the glass's valence edge passes over one filled level for every 20 anions, which in oxides usually puts it 0.2 to 0.7 eV under the highest, and with nitrogen can put it further. Its conduction edge passes over up to as many empty levels that are spread over fewer than ten atoms.", "run_times": ["r²SCAN and HSE06 on the channel's crystal (4 atoms): 11 s on 16 vCPUs (Intel Xeon).", "melt, quench and vibrations of the glass with PET-MAD, 6 runs (116 atoms): 2,060 to 2,735 s each on 4 vCPUs (AMD EPYC).", "r²SCAN relaxation of the glass in the DFT code, 6 runs (116 atoms): 131 to 851 s each on 16 vCPUs (AMD EPYC).", "levels of the glass in the DFT code, once with HSE06 and twice with dielectric-dependent PBE0, 6 runs (116 atoms): 345 to 571 s each on 16 vCPUs (AMD EPYC, Intel Xeon).", "melt and quench of the insulator on the channel with PET-MAD, 10 runs (297 atoms): 733 to 1,614 s each on 16 vCPUs (AMD EPYC, Intel Xeon).", "r²SCAN relaxation of the stack in the DFT code, 10 runs (387 atoms): 489 to 1,126 s each on 16 vCPUs (AMD EPYC, Intel Xeon)."]}